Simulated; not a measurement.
{"formula": "AlOCl", "space_group": "Pmmn", "property": "large polarons", "method": {"name": "r²SCAN+rVV10, by Fröhlich's model and Feynman's solution of it, from the band masses, the Born charges and the vibrations at Γ, with the response to a field in r²SCAN", "program": "dft", "known_error": "In our tests on six simple semiconductors and halides, the electrons' coupling lay within 20% of the value that follows from measurements in five (listed by Devreese, arXiv:cond-mat/0004497) and was half of it in CuCl (whose measured phonon we took from memory), and holes, edges of d or f bands and compounds of Pb, Bi or Po weren't tested."}, "notes": ["Masses are in electron masses, at the polar phonons' energy from each band edge, and α is the Fröhlich coupling. The model leaves out short-range forces, which can trap a carrier whatever its α.", "Here k is in the reciprocal vectors of the cell that is given.", "The remaining notes are on the crystal's structure and ground state.", "The gap in r²SCAN+rVV10 is typically 20 to 30% too narrow, by our tests."], "values": {"electron_frohlich_coupling": 1.51, "electron_polaron_binding_meV": 116, "electron_polaron_mass_m_e": 0.53, "hole_frohlich_coupling": 3.96, "hole_polaron_binding_meV": 314, "hole_polaron_mass_m_e": null, "mean_longitudinal_polar_phonon_meV": 75}, "structure": {"origin_choice": 2, "cell": {"a": 3.142, "b": 3.612, "c": 7.787}, "sites": [["Al", "2a", 0.25, 0.25, 0.1056], ["O", "2b", 0.25, 0.75, 0.0496], ["Cl", "2b", 0.25, 0.75, 0.6797]], "relaxed_in": "r²SCAN+rVV10", "starting_structure": "a calculated one from the Materials Project"}, "ground_state": {"method": "r²SCAN+rVV10", "program": "dft", "energy_above_hull_meV_per_atom": 5, "magnetic_order": "none"}, "notes_on_the_results": {"notes": ["ε∞ is 2.93 and ε₀ is 6.40, and 1/ε∞ − 1/ε₀, as a mean over directions, is 0.176. The longitudinal polar modes that screen most lie between 51 and 98 meV.", "Electrons, at Γ: the conductivity mass is 0.40, and α uses ⟨√m⟩² = 0.40. Summed over the polar modes, α is 1.51, and with a mean phonon of 75 meV the length √(ħ/2mω) is 11.3 Å. The polaron is bound by 116 meV, and its mass is 0.53.", "Holes, at a point near k = (0.42, 0, 0.5): the conductivity mass is 2.1, and α uses ⟨√m⟩² = 2.7. Summed over the polar modes, α is 3.96, and with a mean phonon of 75 meV the length √(ħ/2mω) is 4.3 Å. The polaron is bound by 314 meV, and its mass is 7.7. With the band's anisotropy, the coupling adds to the polaron's mass, to first order, as α = 5.59 would in a round band. By direction and band, the masses run from about 0.84 to 10 or more, so one mass stands for them only roughly. The polaron's mass counts as no value, since at so strong a coupling it rises steeply with any error in α, and the carrier may trap itself.", "Each band within 0.12 eV of an edge is calculated out to 0.4 Å⁻¹ from it, and interpolated smoothly between the calculated directions. The conductivity mass is from the carriers' mean squared speed in those bands, by Boltzmann's weights. Their kT is set to two fifths of the phonons' energy, so that a parabolic band's current would be carried at that energy.", "For the coupling and the range of masses, a band is taken as a parabola in each direction, which understates α and the polaron's mass where it flattens further out. Where it doesn't reach the phonons' energy, the parabola is fitted where it comes nearest to that, and is rough. In the coupling, a split-off band counts by its Boltzmann factor at 300 K, or is left out if it's over 0.04 eV away and flat in some direction. A polaron's mass is the conductivity mass times the factor that Feynman's whole solution gives for the ellipsoid that best fits its band.", "The remaining notes are on the crystal's structure and ground state.", "An estimate puts this formula's other structure higher. It rests on a stored DFT result in the DFT code's r²SCAN, shifted by a fit to the scale of the DFT code's r²SCAN+rVV10. Only the shift depends on a structure that a learned potential relaxed."]}, "run_times": {"this_property": ["r²SCAN+rVV10 finite-difference Γ-point phonons with their ground state (6 atoms, 100 k-points): 13 s on 16 vCPUs (AMD EPYC).", "r²SCAN DFPT permittivity and Born charges with their ground state (6 atoms, 100 k-points, further k-points of its own for the field's response): 13 s on 4 vCPUs (AMD EPYC).", "r²SCAN+rVV10 single point with band energies, 5 runs (6 atoms, 100 k-points): from 4 s (bands at 7 k-points) to 6 s (bands at 10 k-points) on 4 vCPUs (AMD EPYC), summing to 25 s.", "Together these used 6.0 vCPU-minutes."]}}